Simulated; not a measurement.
{"material": "amorphous SiO₂/largely crystalline HfO₂ with an oxide layer of 50% B and 50% Ba, at 10.9×10¹⁴ cations/cm²", "family": "thinner and thicker dipole layers between amorphous silica and largely crystalline hafnia", "design": {"dopant": "B", "codopant": "Ba", "share": 50, "cations": 12}, "added_cations_1e14_per_cm2": {"B": 5.44, "Ba": 5.44}, "method": "Learned potentials made this structure. NEP89 quenched the two films, and PET-MAD relaxed them, and then, with every mass set to 25 u, melted the middle of the stack at 5000 K, held it at 3200 K for 4.5 ps, cooled it to 1400 K in 9 ps and then to 100 K, and relaxed it. r²SCAN at 500 eV (PAW, Γ point, dipole correction) then relaxed it for up to 12 steps, towards 0.12 eV/Å. Atoms tagged 0 stayed where the potentials put them, and those tagged 2 moved as one body. The undoped stacks' and crystalline oxides' values were calculated beforehand in the DFT code, with the same PAW files. A threshold shift is the vacuum step of a blank, which is the same stack with a layer of HfO₂, less this stack's. The blank's layer has as many cations as this one. What HSE06 adds to the blank is taken from a blank with eight. No cell was tested for whether bonds still join the silica to the hafnia.", "check_against_measurements": "At this dose the method failed its check. With La, Al and Y, mean shifts from the blank were 0.37 V off, where predicting no shift gives 0.29, though the three came out in the measured order. From the stack with no layer, which wasn't the check's zero, they were 0.20 V off. The measured values were interpolated or scaled from other doses, and the other elements and quantities are unchecked at this one. No measured shift was compared for B. No measured shift was compared for Ba.", "limits": "There is no silicon channel, gate metal or fixed charge, and the layer was put at the interface by hand. The potentials have no explicit long-range electrostatics. PET-MAD's energies favour large dipoles more than r²SCAN's do, so it probably exaggerates differences between layers. The slab's free faces can set its gap. The melt's height is fixed by an assumed volume for each oxide, which the added thickness mostly repeats.", "note": "This is one small glass. Its step scatters from glass to glass by 0.6 to 1.2 V, depending on the layer, so only the mean of many is a prediction. A state's shares are as the DFT code divides it among the atoms, and another division would give other shares.", "zero_of_the_shifts": "The blank only adds HfO₂ to HfO₂, which should shift nothing, yet its vacuum step lies 0.41 ± 0.05 V from that of the stack with no layer, for an unknown cause. So the zero of these shifts is unsure by about that much, and those from the blank were mostly more negative than the measured ones.", "threshold_shift_of_all_cells_V": {"mean": -1.171, "standard_error": 0.091, "cells": 126, "mean_from_the_stack_with_no_layer": -0.758}, "r2SCAN": {"vacuum_step_hafnia_less_silica_eV": 0.177, "slab_gap_eV": 3.615, "highest_filled_state_shares": {"O": 0.93, "Si": 0.0, "Hf": 0.06, "B": 0.0, "Ba": 0.0}, "lowest_empty_state_shares": {"O": 0.69, "Si": 0.28, "Hf": 0.0, "B": 0.0, "Ba": 0.02}, "threshold_shift_V": -2.169, "largest_force_left_eV_per_angstrom": 0.087, "dopants": {"B": {"effective_coordination_number": 2.94, "oxygen_bond_angstrom": 1.372, "share_of_its_oxygens_on_Si": 0.06, "share_of_its_oxygens_on_Hf": 0.59}, "Ba": {"effective_coordination_number": 6.06, "oxygen_bond_angstrom": 2.72, "share_of_its_oxygens_on_Si": 0.46, "share_of_its_oxygens_on_Hf": 0.42}}, "Si_O_Si_bridges": 44, "oxygens_on_one_Si": 8, "O_O_bonds": 0}, "structure_from_the_learned_potentials": {"cell_angstrom": [10.5, 10.5, 31.0], "elements": "O O Si O Si Si Si O O O O Si O O O O O O O Si O Si O Si O Si Si O O Si O Si O O O O O Si O O Si O Si Si O O Si O O O O Si Si O O O Si O Si O O O O O O O O Si O Si Si O Hf O O Hf O Hf O O Hf O Hf O O O O O Hf Hf O O Hf O O O O Hf O O Hf O O O O O O O Hf Hf O O O O Hf O Hf O Hf Hf O O Hf Hf Hf O O Hf O O Hf O Hf O O O O Hf O Hf O O O O B O O O O Ba O O O O O O Ba Ba B O O Ba B Ba B B O O O B Ba", "tags": "011100011011011010010101011011011011110001000101111110110001100010011101221111111222212112211211212112111122122121222221122211212222211122112121111111111111111111111111111", "positions_angstrom": [[1.367, 3.552, 9.161], [0.886, 4.698, 11.437], [6.804, 5.025, 9.631], [5.539, 3.563, 12.625], [2.68, 0.043, 7.366], [1.785, 3.06, 7.665], [7.221, 2.867, 6.05], [5.671, 9.984, 14.196], [0.054, 7.229, 11.147], [1.906, 1.447, 7.598], [6.522, 0.01, 11.592], [5.376, 8.412, 13.983], [5.672, 4.278, 8.753], [4.235, 7.625, 17.881], [6.314, 8.018, 12.648], [3.459, 10.0, 8.712], [3.55, 9.107, 16.199], [0.466, 3.497, 6.739], [2.461, 7.602, 8.691], [10.174, 0.964, 11.804], [6.526, 1.433, 5.648], [3.464, 7.438, 12.237], [8.234, 2.994, 7.402], [7.781, 10.163, 10.611], [9.153, 5.465, 6.672], [6.052, 6.559, 12.018], [9.515, 9.836, 17.014], [6.089, 9.77, 6.882], [8.856, 0.893, 10.825], [5.931, 0.568, 13.007], [8.081, 5.749, 8.99], [10.298, 8.79, 10.869], [0.723, 2.055, 11.271], [5.876, 3.805, 6.262], [8.667, 8.854, 11.0], [0.334, 9.959, 11.9], [6.167, 6.286, 10.453], [1.554, 3.378, 10.788], [10.291, 7.312, 7.985], [7.688, 7.738, 7.46], [4.943, 3.433, 7.573], [9.747, 1.301, 13.351], [8.811, 6.591, 7.793], [9.366, 3.856, 6.52], [3.839, 0.305, 6.218], [3.702, 8.26, 10.853], [5.399, 0.698, 6.615], [3.101, 3.167, 11.336], [10.384, 5.994, 13.573], [7.063, 5.589, 12.84], [3.828, 8.429, 13.461], [0.64, 6.116, 12.196], [7.062, 4.033, 12.315], [5.242, 8.067, 8.672], [7.33, 3.95, 10.731], [8.321, 3.444, 13.102], [3.756, 8.474, 9.244], [8.5, 3.417, 5.13], [6.584, 8.789, 8.05], [4.49, 1.292, 12.76], [2.075, 6.779, 12.524], [1.533, 9.385, 7.069], [3.312, 3.668, 7.363], [7.314, 9.8, 9.099], [7.049, 1.424, 13.774], [0.505, 9.265, 9.462], [5.182, 1.82, 7.805], [8.483, 2.1, 13.989], [5.965, 5.204, 18.09], [4.011, 2.898, 12.701], [1.046, 8.33, 8.248], [8.695, 2.427, 15.553], [8.486, 9.613, 24.336], [4.988, 0.548, 25.863], [4.935, 6.743, 21.915], [9.799, 6.998, 18.685], [1.808, 9.604, 22.072], [5.047, 5.15, 20.509], [8.492, 9.241, 22.163], [4.934, 9.359, 22.2], [0.706, 1.876, 18.433], [10.233, 5.481, 24.054], [1.481, 4.362, 24.34], [3.236, 0.225, 24.051], [3.234, 5.472, 24.045], [6.409, 6.637, 19.881], [10.236, 0.23, 24.043], [3.365, 6.552, 19.858], [1.486, 5.268, 20.247], [6.735, 6.948, 25.436], [1.483, 0.547, 25.864], [0.978, 5.93, 18.353], [5.094, 0.134, 20.495], [1.481, 2.989, 25.814], [6.921, 1.204, 20.176], [10.052, 5.954, 20.457], [4.98, 2.99, 25.818], [10.244, 2.692, 21.695], [3.233, 2.946, 23.858], [6.672, 9.262, 20.19], [6.964, 2.625, 21.774], [8.482, 5.801, 25.87], [8.52, 10.309, 18.255], [1.491, 4.097, 22.174], [1.527, 6.901, 21.702], [5.057, 1.65, 21.842], [10.234, 8.204, 23.857], [6.734, 8.202, 23.853], [6.676, 7.883, 21.71], [10.235, 6.951, 25.442], [4.985, 5.799, 25.859], [3.321, 4.006, 20.188], [10.236, 2.954, 23.856], [8.609, 3.88, 22.203], [3.235, 6.946, 25.433], [3.235, 8.198, 23.849], [10.236, 1.697, 25.438], [6.736, 0.229, 24.046], [6.736, 1.695, 25.441], [3.251, 2.739, 21.782], [8.66, 1.396, 21.882], [8.486, 0.547, 25.864], [1.484, 9.612, 24.335], [3.235, 1.695, 25.442], [9.904, 7.5, 21.83], [4.879, 4.118, 22.257], [8.484, 8.242, 25.809], [3.268, 7.922, 21.758], [4.984, 8.24, 25.807], [8.487, 2.989, 25.811], [4.984, 4.358, 24.339], [6.736, 5.477, 24.048], [8.485, 4.364, 24.341], [2.618, 1.804, 17.856], [0.563, 3.413, 19.874], [6.548, 3.842, 20.272], [1.487, 8.241, 25.808], [4.986, 9.612, 24.335], [3.796, 8.823, 19.917], [8.559, 10.388, 20.394], [1.487, 5.8, 25.865], [9.727, 8.504, 20.054], [6.73, 2.95, 23.86], [8.176, 6.686, 22.101], [6.777, 6.157, 18.626], [8.557, 9.683, 15.73], [10.144, 8.304, 17.196], [10.314, 3.123, 17.129], [3.152, 6.703, 15.977], [1.26, 5.162, 15.705], [10.275, 1.021, 19.985], [5.888, 7.511, 15.183], [0.297, 0.378, 17.031], [1.431, 1.492, 22.222], [9.052, 4.771, 15.986], [2.995, 0.793, 20.751], [4.988, 4.936, 15.616], [8.566, 7.172, 14.912], [2.024, 0.388, 21.641], [3.258, 3.312, 14.038], [4.513, 6.194, 12.384], [6.223, 9.394, 17.173], [9.357, 3.506, 16.211], [2.474, 0.545, 15.264], [4.018, 1.757, 17.777], [3.784, 7.681, 19.15], [7.906, 6.671, 18.013], [4.753, 0.887, 18.58], [4.67, 2.475, 16.834], [3.558, 7.824, 16.602], [6.985, 2.681, 18.074]]}, "structure_after_r2SCAN": {"cell_angstrom": [10.5, 10.5, 31.0], "elements": "O O Si O Si Si Si O O O O Si O O O O O O O Si O Si O Si O Si Si O O Si O Si O O O O O Si O O Si O Si Si O O Si O O O O Si Si O O O Si O Si O O O O O O O O Si O Si Si O Hf O O Hf O Hf O O Hf O Hf O O O O O Hf Hf O O Hf O O O O Hf O O Hf O O O O O O O Hf Hf O O O O Hf O Hf O Hf Hf O O Hf Hf Hf O O Hf O O Hf O Hf O O O O Hf O Hf O O O O B O O O O Ba O O O O O O Ba Ba B O O Ba B Ba B B O O O B Ba", "tags": "011100011011011010010101011011011011110001000101111110110001100010011101221111111222212112211211212112111122122121222221122211212222211122112121111111111111111111111111111", "positions_angstrom": [[1.367, 3.552, 9.161], [1.027, 4.731, 11.386], [6.806, 5.019, 9.634], [5.539, 3.566, 12.584], [2.68, 0.043, 7.366], [1.785, 3.06, 7.665], [7.221, 2.867, 6.05], [5.732, 9.978, 14.176], [0.046, 7.209, 11.064], [1.906, 1.447, 7.598], [6.555, 0.045, 11.569], [5.394, 8.418, 13.938], [5.672, 4.278, 8.753], [4.324, 7.108, 17.572], [6.251, 8.054, 12.536], [3.459, 10.0, 8.712], [3.788, 8.943, 16.16], [0.466, 3.497, 6.739], [2.461, 7.602, 8.691], [10.198, 0.967, 11.758], [6.526, 1.433, 5.648], [3.433, 7.494, 12.242], [8.234, 2.994, 7.402], [7.801, 10.171, 10.6], [9.153, 5.465, 6.672], [5.994, 6.571, 11.989], [9.661, 9.57, 16.774], [6.089, 9.77, 6.882], [8.899, 0.886, 10.756], [5.962, 0.566, 12.996], [8.081, 5.749, 8.99], [10.297, 8.782, 10.861], [0.759, 2.056, 11.246], [5.876, 3.805, 6.262], [8.671, 8.854, 10.989], [0.341, 9.955, 11.882], [6.119, 6.256, 10.429], [1.608, 3.367, 10.772], [10.291, 7.312, 7.985], [7.688, 7.738, 7.46], [4.943, 3.433, 7.573], [9.753, 1.342, 13.278], [8.811, 6.591, 7.793], [9.366, 3.856, 6.52], [3.839, 0.305, 6.218], [3.688, 8.286, 10.84], [5.399, 0.698, 6.615], [3.159, 3.114, 11.258], [10.35, 5.887, 13.453], [7.02, 5.609, 12.794], [3.836, 8.526, 13.415], [0.653, 6.124, 12.13], [7.06, 4.05, 12.3], [5.242, 8.067, 8.672], [7.352, 3.944, 10.718], [8.312, 3.497, 13.12], [3.756, 8.474, 9.244], [8.5, 3.417, 5.13], [6.584, 8.789, 8.05], [4.518, 1.278, 12.738], [2.01, 6.914, 12.533], [1.533, 9.385, 7.069], [3.312, 3.668, 7.363], [7.314, 9.8, 9.099], [7.065, 1.46, 13.735], [0.505, 9.265, 9.462], [5.182, 1.82, 7.805], [8.505, 2.118, 13.952], [6.25, 4.859, 17.809], [4.03, 2.872, 12.649], [1.046, 8.33, 8.248], [8.737, 2.402, 15.511], [8.72, 9.194, 24.077], [5.222, 0.129, 25.604], [5.155, 6.35, 21.685], [10.039, 6.666, 18.406], [2.04, 9.195, 21.806], [5.256, 4.75, 20.288], [8.736, 8.832, 21.907], [5.148, 8.961, 21.932], [0.892, 1.533, 18.212], [10.467, 5.062, 23.796], [1.715, 3.942, 24.081], [3.47, -0.194, 23.793], [3.468, 5.053, 23.786], [6.584, 6.268, 19.637], [10.47, -0.189, 23.785], [3.59, 6.155, 19.628], [1.701, 4.903, 19.981], [6.969, 6.529, 25.178], [1.717, 0.128, 25.606], [1.255, 5.645, 18.098], [5.313, -0.23, 20.279], [1.715, 2.57, 25.555], [7.139, 0.824, 19.952], [10.27, 5.592, 20.156], [5.214, 2.571, 25.559], [10.471, 2.291, 21.452], [3.467, 2.527, 23.599], [6.906, 8.886, 19.948], [7.199, 2.243, 21.521], [8.716, 5.381, 25.612], [8.714, 10.022, 18.047], [1.725, 3.693, 21.907], [1.751, 6.504, 21.44], [5.281, 1.267, 21.614], [10.468, 7.784, 23.598], [6.968, 7.782, 23.595], [6.899, 7.484, 21.46], [10.469, 6.532, 25.184], [5.219, 5.38, 25.6], [3.554, 3.601, 19.914], [10.47, 2.535, 23.598], [8.848, 3.482, 21.931], [3.469, 6.526, 25.174], [3.469, 7.779, 23.59], [10.47, 1.278, 25.179], [6.97, -0.19, 23.788], [6.97, 1.276, 25.183], [3.463, 2.345, 21.53], [8.882, 0.996, 21.66], [8.72, 0.128, 25.605], [1.718, 9.193, 24.077], [3.469, 1.276, 25.183], [10.132, 7.116, 21.561], [5.089, 3.718, 22.002], [8.718, 7.823, 25.551], [3.496, 7.526, 21.499], [5.218, 7.821, 25.548], [8.721, 2.57, 25.553], [5.218, 3.938, 24.08], [6.97, 5.057, 23.789], [8.719, 3.945, 24.083], [2.785, 1.383, 17.679], [0.774, 3.058, 19.618], [6.762, 3.472, 20.022], [1.721, 7.822, 25.55], [5.22, 9.192, 24.077], [4.051, 8.419, 19.603], [8.788, 10.016, 20.173], [1.721, 5.38, 25.607], [9.98, 8.145, 19.787], [6.964, 2.531, 23.602], [8.405, 6.292, 21.81], [7.0, 5.834, 18.39], [8.653, 9.474, 15.524], [10.275, 8.031, 16.933], [10.604, 2.855, 16.888], [3.189, 6.648, 15.572], [1.419, 4.96, 15.422], [10.499, 0.662, 19.761], [5.927, 7.407, 15.034], [0.436, 0.105, 16.754], [1.65, 1.08, 21.967], [9.343, 4.664, 16.013], [3.23, 0.391, 20.514], [5.024, 4.813, 15.592], [8.595, 6.96, 14.881], [2.252, -0.018, 21.393], [3.234, 3.303, 13.948], [4.452, 6.224, 12.365], [6.396, 8.988, 17.185], [9.577, 3.374, 16.162], [2.654, 0.329, 15.121], [4.178, 1.424, 17.577], [3.977, 7.262, 18.876], [8.079, 6.457, 17.797], [4.977, 0.598, 18.364], [4.741, 2.194, 16.616], [3.673, 7.62, 16.362], [7.093, 2.275, 17.826]]}, "run_times": ["melt and quench of 2 cells with the learned potential PET-MAD, 64 runs (171 atoms): 2,115 to 7,243 s each on 4 vCPUs (AMD EPYC, Intel Xeon).", "r²SCAN relaxation, 126 runs (171 atoms): 145 to 894 s each on 16 vCPUs (AMD EPYC, Intel Xeon).", "HSE06 single point, 4 runs (171 atoms): 556 to 896 s each on 16 vCPUs (AMD EPYC, Intel Xeon)."]}